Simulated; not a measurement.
{"formula": "Co2VGa", "space_group": "Fm-3m", "property": "vacancy", "of": {"defect": "Ga vacancy", "ends_as": "Co on Ga's site beside a vacancy of Co", "charge": 0}, "method": {"name": "r²SCAN supercell, relaxed in a fixed cell", "program": "dft", "known_error": "In 25 pure metals the vacancy's energy was 0.3 eV from the measured one on average and up to 1.1 eV off; no alloy or metallic compound was checked, and of magnetic compounds only two oxides, whose O vacancies were 0.3 and 0.9 eV too high."}, "notes": ["It is in a ferromagnetic supercell of 64 atoms that repeats every 9.9 Å.", "In the compound the chemical potential of Ga is at most its element's, and wherever it is lower, the vacancy costs less by as much.", "The remaining notes are on the crystal's structure and ground state.", "r²SCAN can give a metal moments that are too large, or that the real one lacks, and can choose the wrong order."], "structure": {"cell": {"a": 5.718}, "sites": [["Co", "8c", 0.25, 0.25, 0.25], ["V", "4a", 0, 0, 0], ["Ga", "4b", 0.5, 0.5, 0.5]], "relaxed_in": "r²SCAN", "starting_structure": "a measured one from the Crystallography Open Database"}, "values": {"formation_energy_with_its_atom_put_in_its_element_eV": 2.7, "the_same_with_no_atom_moved_eV": 3.84, "element_as": "α-Ga (space group Cmce)", "change_of_net_moment_muB": 2.9}, "ground_state": {"method": "r²SCAN", "program": "dft", "energy_above_hull_meV_per_atom": 0, "magnetic_order": "ferromagnetic"}, "notes_on_the_results": {"notes": ["Relaxing moves the nearest atoms: 8 Co by 0.04 to 2.43 Å inwards; 6 V by 0.01 Å outwards on average. One Co atom moves into the empty site and leaves its own, so the defect is an antisite beside a vacancy of Co. The distances that shorten by 0.4 Å or more, to under 3.6 Å, are 3 Co–Co from 2.86 to 2.39 Å, 3 Co–Co from 4.04 to 2.43 Å, 1 Co–Co from 4.95 to 2.49 Å and 3 Co–V from 4.74 to 2.91 Å.", "A learned potential (PET-OMat) gave DFT its first guess, and found no other low minimum by pushing the atoms around this vacancy. The potential also relaxed nearby atoms of other elements into the empty site. Only its lowest result was a further starting structure for DFT, with one Co moved in from 2.5 Å away. That led to the lowest form. A form with the site still empty could persist behind a barrier, which wasn't calculated. Such a search can miss a still lower form. Also relaxed: the same site from its first guess, 0.88 eV higher (its largest move is Co's 0.09 Å)."]}, "run_times": {"this_property": ["The learned potential PET-OMat, relaxations of a supercell with a vacancy (63 atoms, 1 defect position): 28 s on 16 vCPUs (AMD EPYC).", "r²SCAN relaxation in a fixed cell (63 atoms, 3×3×3 k-mesh, spin-polarised, 4 steps): 29 s on 16 vCPUs (AMD EPYC).", "r²SCAN single point, 2 runs (4 atoms, spin-polarised): 7 s (432 k-points) and 15 s (3,456 k-points) on 4 vCPUs (AMD EPYC).", "r²SCAN single point, 2 runs (63 atoms, spin-polarised): 23 s (3×3×3 k-mesh) and 88 s (6×6×6 k-mesh) on 16 vCPUs (AMD EPYC).", "r²SCAN relaxation in a fixed cell, 2 runs (3×3×3 k-mesh, spin-polarised): 3.0 min (64 atoms, 4 steps) and 7.5 min (63 atoms, 10 steps) on 16 vCPUs (Intel Xeon).", "r²SCAN single point, 2 runs (63 atoms, 3×3×3 k-mesh, spin-polarised): 9.4 to 15 min each on 4 vCPUs (Intel Xeon).", "r²SCAN single point (63 atoms, 6×6×6 k-mesh, spin-polarised): 18 min on 16 vCPUs (Intel Xeon).", "Together these used 9.9 vCPU-hours.", "Its runs, timed or not, include those on the perfect crystal, but not any shared ones behind its element's energy.", "Besides those, the learned potential PET-OMat, relaxations with an atom of another element moved into the empty site: 7 min on 16 vCPUs (AMD EPYC), for 64 vacancies at once."]}}